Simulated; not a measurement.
{"formula": "BiZnO2F", "space_group": "P4mm", "property": "lattice thermal conductivity", "of": {"temperature_K": 600}, "method": {"name": "the phonons' Boltzmann equation with three-phonon, four-phonon and isotope scattering, and wave-like tunnelling between branches, on forces from r²SCAN+rVV10", "program": "The DFT code, phono3py 4.13 and FourPhonon 1.3, with our own scripts for the force constants", "known_error": "In our tests near 300 K, some in PBEsol, crystals that were too anharmonic for this method or had imaginary modes came out at 0.3 to 4 times the measured value."}, "notes": ["The crystal is taken as perfectly ordered, and any mixing of its elements on one kind of site, as in a solid solution, would usually lower the conductivity, and greatly if their masses differ widely.", "Wavevectors q are in the reciprocal axes of the conventional cell.", "The vibrations are calculated without spin–orbit coupling, which can shift them with such heavy atoms.", "The remaining notes are on the crystal's structure and ground state.", "The gap of an oxide of Zn, Cd, In or tetravalent Sn in r²SCAN+rVV10 is often half the real one.", "With spin–orbit coupling a gap in r²SCAN+rVV10 is usually too narrow, so it needn't be nearer the real one than the gap without."], "caution": "Some of these results are doubtful; see the notes after them.", "values": {"conductivity_W_per_m_K": null}, "structure": {"cell": {"a": 3.814, "c": 4.858}, "sites": [["Bi", "1a", 0, 0, 0], ["Zn", "1b", 0.5, 0.5, 0.3815], ["O", "2c", 0.5, 0, 0.2386], ["F", "1b", 0.5, 0.5, 0.7811]], "relaxed_in": "r²SCAN+rVV10", "starting_structure": "a calculated one from the Open Quantum Materials Database"}, "ground_state": {"method": "r²SCAN+rVV10", "program": "dft", "energy_above_hull_meV_per_atom": 36, "magnetic_order": "none"}, "notes_on_the_results": {"notes": ["The conductivity isn't settled, since at 600 K the calculated widths of its phonons are on average 12.7% of their frequencies, and we trust this perturbation theory only up to 8%. Without four-phonon scattering, whose calculated rates are unsure once they are so high, the mean width would be 6.9%. The fitted force constants give no imaginary phonon.", "The solution itself came to 2.26 W/(m K), as a mean over directions. That and the figures below may be far off, and count as no values. In our tests, crystals that were too anharmonic mostly came out at 0.4 to 0.9 times their measured conductivities, but CuI at 4 times. The force constants were fitted to the forces in 138 randomly displaced supercells, with Born charges found by perturbation theory with r²SCAN.", "By direction, the solution came to 2.88 W/(m K) in the plane of a and b, and 1.03 along c. Across weak bonds the value is the least sure: in three layered crystals, other random supercells moved it by 11 to 24%, and the ratio of the best direction to the worst by up to 37%.", "The heat capacity is 2.79 MJ/(m³ K). In displacements as large as classical thermal motion's, the cubic forces are 24% of the harmonic ones. The strongest bonds set that figure, which says little of a loosely held atom. Over all the modes, most of which carry little heat, the phonons' widths are on average 12.7% of their frequencies, and would be 6.9% without four-phonon scattering. Four-phonon collisions make 23% of the scattering of those that carry the heat.", "Half of the heat is carried by phonons below 48 cm⁻¹, and nine tenths below 425, in a spectrum that reaches 619. Half is carried by free paths of over 7.2 nm, in modes that hold 1.5% of the heat capacity. Half is carried by phonons that are faster than 2.1 km/s, and half by those that live longer than 3.1 ps. These medians follow whichever modes still carry the heat, so more scattering can raise them. Those figures are of the mean over directions. In the worst one, half of the heat is carried by modes that hold 0.11% of the heat capacity, and the carriers' velocities have a median component that way of 1.6 km/s, and their lifetimes a median of 12 ps. In the best, those are 1.3%, 2.0 km/s and 2.1 ps.", "By frequency, in steps of 50 cm⁻¹ from zero, the shares of the heat are 52, 19, 2, 3, 3, 1, 3, 6, 3 and 4%, with 5% above 500. By branch, counted from the lowest at each wavevector, the first 6 carry 26, 26, 19, 1, 1 and 1%, and the other 9 together 27%.", "These are the 8 modes with the largest shares of the heat on this mesh of 2,475 wavevectors, each with its number of equivalent wavevectors, its frequency, speed and lifetime, and their joint share: branch 1 at q = (1/15, 0, 0), ×4, 9 cm⁻¹, 1.7 km/s, 170 ps, 4.3%; branch 2 at q = (1/15, 0, 0), ×4, 19 cm⁻¹, 3.2 km/s, 45 ps, 4.2%; branch 1 at q = (1/15, 0, 1/11), ×8, 17 cm⁻¹, 2.0 km/s, 43 ps, 2.8%; branch 2 at q = (1/15, 0, 1/11), ×8, 22 cm⁻¹, 2.8 km/s, 21 ps, 2.7%; branch 3 at q = (1/15, 0, 0), ×4, 27 cm⁻¹, 4.5 km/s, 13 ps, 2.5%; branch 3 at q = (1/15, 0, 1/11), ×8, 32 cm⁻¹, 3.9 km/s, 9.8 ps, 2.4%; branch 3 at q = (0, 0, 1/11), ×2, 22 cm⁻¹, 3.4 km/s, 31 ps, 1.8%; branch 1 at q = (1/15, 1/15, 1/11), ×8, 21 cm⁻¹, 2.1 km/s, 26 ps, 1.7%. The modes nearest Γ also stand for the longer waves that the mesh misses, so their shares, and those of the lowest frequencies, depend on the mesh. The four-phonon rates are sampled at random, so the lifetime and share of a mode that is scattered mostly that way can be far off.", "It would be 35% higher without four-phonon scattering, the same with one isotope of each element, and 2% lower by relaxation times, which treat every collision as resisting the flow. Tunnelling between modes gives 17% of it, or 0.39 W/(m K), which is left out of the shares of the heat above. Our own correction for the longest sound waves, which phono3py's mesh samples poorly, gives 9% of the conductivity. In grains of 100 nm, whose walls scatter every phonon, it is 1.89 W/(m K), or 84% as much. That includes 0.39 W/(m K) of tunnelling, which was calculated again with the walls' scattering added to the modes' widths. Of the heat in those grains, tunnelling aside, half is carried below 61 cm⁻¹ and nine tenths below 450, and the lowest three branches carry 64%. With tunnelling, the conductivity within such a grain is 2.46 W/(m K) along a, 2.46 along b and 0.75 along c. Tunnelling isn't calculated again for the mean values without four-phonon scattering and with one isotope of each element, but is held at 0.39 W/(m K).", "By the fitted force constants, the lowest optical mode at Γ is 99 cm⁻¹, moving the atoms mostly perpendicular to c, with 66% of its kinetic energy on F and 22% on Bi; and the lowest mode of the waves that double the cell, at Z, is 32 cm⁻¹, moving the atoms mostly perpendicular to c, with 77% of its kinetic energy on Bi and 16% on Zn. Under 40 cm⁻¹ the fit can be off by tens of cm⁻¹, and can hide a weak instability. A mode can be low because its atoms are heavy, so these shares needn't show which atom is held most loosely.", "At 600 K its phonons are strongly damped. Heat then also shifts their frequencies, which is left out, and can change the value by a third or more.", "A separate calculation of its harmonic spectrum, by frozen waves, found no imaginary mode at its own wavevectors."]}, "run_times": {"this_property": ["Drawing of randomly displaced supercells: 1 s on 4 vCPUs (AMD EPYC).", "r²SCAN+rVV10 single point, 50 runs: from 6 s (30 atoms, 15 k-points) to 17 s (30 atoms, 48 k-points) on 16 vCPUs, summing to 7.1 min.", "r²SCAN+rVV10 single point, 92 runs: from 12 s (20 atoms, 18 k-points) to 25 s (30 atoms, 12 k-points) on 4 vCPUs (AMD EPYC), summing to 27 min.", "r²SCAN DFPT permittivity and Born charges with their ground state (5 atoms, 192 k-points, further k-points of its own for the field's response): 15 s on 4 vCPUs (AMD EPYC).", "phono3py and FourPhonon, phonon Boltzmann transport with three-phonon scattering and randomly sampled four-phonon processes, after a fit of force constants to given forces (5 atoms, 2,475 three-phonon q-points): 5.8 min on 16 vCPUs (AMD EPYC).", "Together these used 5.3 vCPU-hours."]}}